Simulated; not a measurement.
{"formula": "Pd2PtAg2", "space_group": "R-3m", "property": "relaxed structure and formation energy", "method": {"name": "r²SCAN", "program": "dft", "known_error": "On alloys and other crystals with few anions or none in our tests, it missed measured formation enthalpies by 0.05 eV per atom and volumes by 1.5% on average. Its competing phases and elements may have used any of our builds. Put on one zero, their energies agreed within 0.13 meV per atom in nine of ten, but about one magnetic run in fifty ended in another state."}, "notes": ["A learned potential took the relaxation's first steps, and DFT finished it. No distortion of lower symmetry was looked for, except any that an order of spins or orbitals brings, so the crystal may be unstable against one.", "The values with spin–orbit coupling rest on a further run, with no atom moved and the spins started along c. All the others leave it out.", "The hull is built from a list of measured and predicted phases of these elements, in the same method. Most of those were relaxed by a learned potential and then loosely by DFT, which in a few left the potential's cell as it was.", "In our tests the cohesive energies of 22 transition metals missed by 0.4 eV per atom on average, and a compound carries its elements' errors in proportion.", "The states at the Fermi level are averaged over about 0.1 eV.", "The formation energy is relative to fcc Pd (ferromagnetic in r²SCAN, unlike the real metal; the moments lower that metal by about 10 meV per Pd atom), fcc Pt and fcc Ag.", "Our list of phases has no other structure of this formula, so none was compared."], "caution": "Some of these results are doubtful; see the notes after them.", "structure": {"cell": {"a": 2.802, "c": 34.822}, "sites": [["Pd", "6c", 0, 0, 0.3987], ["Pt", "3a", 0, 0, 0], ["Ag", "6c", 0, 0, 0.2015]], "relaxed_in": "r²SCAN", "before_relaxation": {"source": "a calculated one from the Alexandria database", "space_group": "R-3m", "cell": {"a": 2.829, "c": 35.222}, "sites": [["Pd", "6c", 0, 0, 0.3984], ["Pt", "3a", 0, 0, 0], ["Ag", "6c", 0, 0, 0.2015]]}}, "values": {"formation_energy_eV_per_atom": -0.032, "energy_above_hull_meV_per_atom": 41, "cohesive_energy_eV_per_atom": 3.96, "band_gap_eV": 0.0, "states_at_fermi_level_per_eV_per_atom": 0.74, "unenhanced_sommerfeld_coefficient_mJ_per_K2_per_mol_of_atoms": 1.73, "density_g_per_cm3": 13.12, "volume_Å3_per_atom": 15.78, "magnetic_order": "ferromagnetic", "kind_of_order_is_decided_in_this_method": false, "net_moment_μB_per_formula_unit": 0.7, "formation_energy_with_spin_orbit_eV_per_atom": -0.033, "band_gap_with_spin_orbit_eV": 0.0, "states_at_fermi_level_with_spin_orbit_per_eV_per_atom": 0.91, "dimensions_of_bonding": 3, "is_polar": false, "nearest_neighbours_Å": {"Pd–Pt": 2.79, "Ag–Ag": 2.8}, "neighbours": {"Pd": "3 Pt at 2.79 Å, 6 Pd at 2.80 Å and 3 Ag at 2.83 Å [cuboctahedron]", "Pt": "6 Pd at 2.79 Å and 6 Pt at 2.80 Å [cuboctahedron]", "Ag": "9 Ag (6 at 2.80 and 3 at 2.91 Å) and 3 Pd at 2.83 Å [cuboctahedron]"}, "lowest_mixture_of_other_formulas": [{"formula": "PdAg", "space_group": "R-3m", "share_of_atoms": 0.4, "formation_energy_eV_per_atom": -0.076, "structure_is_from": "the Materials Project"}, {"formula": "Pd2PtAg", "space_group": "Cmmm", "share_of_atoms": 0.4, "formation_energy_eV_per_atom": -0.066, "structure_is_from": "OQMD"}, {"formula": "PtAg", "space_group": "R-3m", "share_of_atoms": 0.2, "formation_energy_eV_per_atom": -0.082, "structure_is_from": "the Materials Project"}], "energy_above_that_mixture_meV_per_atom": 41}, "notes_on_the_results": {"notes": ["The magnetic order is undecided, since the lowest states are too close to rank with confidence. DFT often gives a metal weak moments that the real one lacks, so this one's may not be real.", "Spin–orbit coupling's change in the states at the Fermi level is so large that it may come from a sharp peak in the density of states, and is then unreliable.", "Spin–orbit coupling takes its largest spin moment from 0.32 to 0.19 μB."]}, "run_times": {"relaxation_and_ground_state": ["The learned potential PET-MAD, first guess at the structure, which DFT may not use (5 atoms): 14 s on 4 vCPUs (AMD EPYC).", "r²SCAN single point, 10 runs: from 6 s (5 atoms, 400 k-points, light settings) to 24 s (5 atoms, 1,323 k-points, spin-polarised) on 4 vCPUs (AMD EPYC), summing to 2.3 min.", "r²SCAN single point, 3 runs (10 atoms, spin-polarised): from 11 s to 15 s (both of those: 200 k-points, light settings) on 16 vCPUs (AMD EPYC), summing to 37 s.", "r²SCAN relaxation, 5 runs (spin-polarised): from 11 s (5 atoms, 675 k-points, 5 steps) to 28 s (10 atoms, 676 k-points, 4 steps) on 16 vCPUs (AMD EPYC), summing to 83 s.", "r²SCAN single point, 2 runs (10 atoms, 256 k-points, spin-polarised, light settings): 23 to 28 s each on 16 vCPUs (AMD EPYC).", "r²SCAN single point with band energies (5 atoms, 1,352 k-points, bands at 280 k-points, spin-polarised): 12 s on 16 vCPUs (AMD EPYC).", "r²SCAN single point with density of states (5 atoms, 200 k-points, 1,600-point k-mesh for the density of states, spin-polarised): 15 s on 4 vCPUs (AMD EPYC).", "r²SCAN+SOC single point with density of states (5 atoms, 200 k-points, 1,600-point k-mesh for the density of states): 17 s on 16 vCPUs (AMD EPYC).", "Together these used 64 vCPU-minutes."]}}